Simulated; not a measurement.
{"material": "amorphous Zr₅₃Ta₄₇ oxide", "nominal_atomic_percent": {"O": 69.09, "Ta": 14.53, "Zr": 16.38}, "how_its_cells_were_made": "The learned potential PET-MAD-S 1.6 cooled 6 melts of about 97 atoms (starting temperature 4000 to 4300 K) at 88 to 95 K/ps, with its pressure corrected to DFT's, to 45% of their starting temperature, and then to 300 K in a few ps. VASP, in r²SCAN+rVV10 without spin, then relaxed each glass's atoms and volume at 0 K. Springs kept the hot anions from pairing. So fast a quench leaves more disorder than a real glass has, and the composition may really crystallise or unmix.", "cell": "Number 6 of 6. One cell's values scatter about the glass's.", "atoms_in_the_cell": {"O": 67, "Ta": 14, "Zr": 16}, "structure": {"method": "A learned potential's quench, last relaxed in r²SCAN+rVV10 by our DFT code.", "cubic_cell_side_angstrom": 10.89, "positions_angstrom": {"O": [[8.25, 1.85, 6.33], [8.95, 6.72, 6.39], [8.36, 9.0, 4.77], [3.96, 6.87, 2.03], [7.01, 8.21, 2.92], [6.41, 5.73, 2.12], [6.22, 6.9, 5.34], [4.76, 4.73, 4.82], [1.48, 1.72, 8.69], [6.45, 2.82, 2.37], [3.44, 0.91, 6.3], [8.97, 4.27, 1.4], [1.43, 0.65, 2.21], [6.08, 1.29, 10.79], [4.09, 8.41, 5.3], [2.08, 3.63, 5.46], [2.83, 4.48, 2.17], [2.66, 5.44, 10.18], [6.58, 7.57, 0.09], [5.52, 4.16, 10.87], [0.62, 6.78, 10.76], [3.54, 2.54, 3.56], [9.58, 10.36, 6.65], [0.32, 10.35, 9.7], [4.1, 0.81, 9.34], [6.27, 2.86, 8.01], [7.36, 7.9, 8.29], [4.78, 9.31, 1.5], [1.12, 10.66, 7.07], [0.35, 3.84, 10.48], [7.65, 4.37, 5.87], [5.2, 5.29, 7.26], [6.16, 10.32, 6.46], [5.62, 2.28, 5.27], [9.58, 2.77, 4.16], [5.64, 9.61, 9.71], [2.49, 6.1, 4.83], [0.83, 1.16, 4.83], [0.66, 5.88, 2.65], [7.2, 0.34, 3.72], [4.31, 10.63, 4.03], [9.34, 0.97, 1.78], [8.32, 10.67, 9.25], [10.65, 2.23, 6.97], [1.26, 4.76, 8.0], [0.31, 8.09, 5.58], [9.3, 8.21, 9.94], [2.65, 6.81, 7.31], [9.96, 10.62, 3.99], [2.86, 10.42, 0.12], [3.51, 3.28, 8.21], [0.09, 6.97, 8.06], [1.8, 8.43, 1.58], [8.75, 6.05, 3.61], [7.76, 3.05, 10.61], [1.82, 9.71, 4.21], [2.08, 8.46, 9.51], [9.62, 1.93, 9.62], [7.51, 10.09, 0.79], [3.08, 2.84, 10.78], [9.34, 4.29, 8.05], [9.94, 9.0, 1.7], [8.54, 5.58, 10.05], [0.64, 3.04, 2.48], [10.53, 4.77, 5.34], [4.16, 0.95, 1.75], [3.6, 9.55, 7.65]], "Ta": [[1.97, 3.58, 9.31], [9.36, 3.41, 6.22], [3.1, 4.38, 4.08], [7.45, 8.94, 9.83], [10.67, 1.45, 3.19], [9.41, 3.9, 10.02], [7.95, 7.16, 4.88], [0.38, 9.95, 5.37], [5.73, 7.51, 1.73], [6.92, 4.17, 1.23], [4.35, 10.11, 6.02], [5.97, 3.78, 6.42], [1.77, 6.7, 9.02], [4.79, 10.72, 0.07]], "Zr": [[7.86, 0.01, 5.65], [10.24, 0.52, 8.29], [2.56, 2.39, 1.75], [5.01, 2.71, 9.55], [0.82, 6.25, 6.15], [8.97, 6.7, 8.44], [0.22, 8.75, 0.15], [2.42, 10.52, 8.94], [5.4, 1.4, 3.51], [8.17, 1.03, 0.01], [2.86, 9.99, 2.46], [1.83, 1.95, 6.49], [8.42, 9.77, 2.65], [2.1, 6.34, 1.37], [10.08, 4.67, 3.07], [4.28, 6.56, 5.97]]}}, "density": {"method": "The volume that VASP's r²SCAN+rVV10 gave after the learned potential's quench.", "known_error": "It was 4% from the measured density (root mean square) in 45 oxide glasses and dense films.", "g_per_cm3": 6.51}, "thermal_conductivity": {"method": "Calculated by the harmonic theory of Allen and Feldman, in r²SCAN+rVV10 without spin, by our plane-wave PAW DFT code. That relaxed the cell's atoms again at its volume, to 0.003 eV/Å, and found its force constants by perturbation theory, at 500 eV and Γ. They were interpolated to 4×4×4 wavevectors, with the long-ranged forces of the Born charges. A mode's diffusivity sums its couplings to the others by the heat flux, and we gave that sum's delta function a Gaussian's standard deviation of 1.1 meV, which is four spacings of the lower half of the modes. The modes have Bose–Einstein statistics, and the structure is frozen at every temperature. Anharmonicity, the long free paths of sound waves, any electrons' heat and a film's interfaces are left out.", "known_error": "It usually reads low, and it failed its check on films. For about 55 bulk oxide glasses at room temperature, it gave a median 0.8 of the measured value, and 0.65 to 1.1 for eight in ten. About a quarter of those were measured as diffusivities, which we multiplied by our own heat capacities. For 19 oxide and nitride films the median was 0.8 too, but that range was 0.5 to 1.6, and it predicted the changes between one laboratory's films no better than assuming none. In–Zn and In–Ga–Zn oxides read 0.45 to 0.75, and no oxide of Hf or Zr could be checked. Other temperatures are nearly unchecked, and the cold values can be much lower still, as Si₃N₄'s was at 100 K.", "cautions": ["Some of these results are doubtful; see the notes after them."], "at_300_k_w_per_m_k": 0.841, "along_x_y_and_z_at_300_k_w_per_m_k": [0.873, 0.86, 0.79], "by_temperature_w_per_m_k": {"100 K": 0.427, "150 K": 0.586, "200 K": 0.7, "250 K": 0.782, "300 K": 0.841, "400 K": 0.917, "500 K": 0.96, "600 K": 0.987}, "notes_on_the_results": {"cautions": ["In this cell, some interpolated modes away from Γ are imaginary, and are left out."]}}, "dielectric_response": {"method": "Perturbation theory in r²SCAN+rVV10 by our DFT code, on a shifted 2×2×2 mesh, with the ions' part from the harmonic modes at Γ. One soft mode can dominate that part in a cell.", "known_error": "These weren't themselves checked against measurements. In 356 oxide cells both constants were a median 2% above those of a method in VASP, whose static constant erred by about 25% against measured oxides. That one was 1.6 to 1.8 times too high for five of nine films with much La or Zr, and only 0.4 to 0.6 of the four highest measured constants, those of Nb₂O₅, SrTa₂O₆, LaLuO₃ and a bismuth borate.", "electronic_dielectric_constant": 4.47, "static_dielectric_constant": 25.0, "mean_born_charges_e": {"O": -2.55, "Ta": 6.05, "Zr": 5.39}}, "run_times": ["r²SCAN+rVV10 relaxation, perturbation theory with a field and Allen–Feldman sums in our DFT code (97 atoms): 576 s on 16 vCPUs (AMD EPYC)."]}